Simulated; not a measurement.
{"formula": "Pr2Ni2In", "space_group": "P4/mbm", "property": "plasma frequency and Fermi velocity", "method": {"name": "r²SCAN", "program": "Our DFT code and BoltzTraP2 26.3.1", "known_error": "In our tests on 28 metals, its plasma frequencies missed the measured ones by 13% in the median and were mostly too high, most of all in the magnets Fe and FeSn, at 1.7 and 2.6 times the measured."}, "notes": ["BoltzTraP2 interpolated the bands from 616 irreducible k-points. The sums over the Fermi surface are at 300 K, without spin–orbit coupling. The plasma frequency is Drude's, unscreened. All electrons are taken to have one mean free path λ, which isn't calculated. Correlations that make electrons heavier are left out.", "The remaining notes are on the crystal's structure and ground state.", "A real form can lie above another if it is made at high pressure or temperature. DFT can also misrank two forms, as r²SCAN puts rutile above anatase, and hcp Co above bcc.", "Pr is calculated as trivalent, with its 4f electrons held in the core, so their moment and levels are left out. Its PAW file is pslibrary's, regenerated with an added f projector that was set by agreement with VASP."], "values": {"plasma_frequency_eV": 3.54, "rms_fermi_velocity_1e5_m_per_s": 4.05, "resistivity_times_mean_free_path_1e-16_ohm_m2": 16.9, "lowest_plasma_frequency_eV": 3.18, "highest_plasma_frequency_eV": 4.17, "resistivity_times_mean_free_path_along_best_axis_1e-16_ohm_m2": 13.2, "resistivity_times_mean_free_path_along_worst_axis_1e-16_ohm_m2": 19.6}, "structure": {"cell": {"a": 7.55, "c": 3.859}, "sites": [["Pr", "4g", 0.179, 0.679, 0], ["Ni", "4h", 0.3852, 0.8852, 0.5], ["In", "2b", 0, 0, 0.5]], "relaxed_in": "r²SCAN", "starting_structure": "a calculated one from the Materials Project"}, "ground_state": {"method": "r²SCAN", "program": "our DFT code", "energy_above_hull_meV_per_atom": 25, "magnetic_order_without_4f_moments": "none"}, "notes_on_the_results": {"notes": ["The plasma frequency is 3.18 eV in the ab plane and 4.17 along c, with a root mean square of 3.54. On their own k-mesh, these sums have 0.64 states per eV and atom at the Fermi level.", "The resistivity times λ is 19.6 × 10⁻¹⁶ Ω m² in the ab plane and 13.2 along c, with a harmonic mean of 16.9.", "The remaining notes are on the crystal's structure and ground state.", "The crystal lies 25 meV per atom above another structure of this formula, one built by analogy with a form of Sm₂Ni₂In, in space group Cmmm."]}, "run_times": {"this_property": ["Our DFT code, r²SCAN single point with band energies (10 atoms, 192 k-points, bands at 48 k-points): 20 s on 4 vCPUs (AMD EPYC).", "Our DFT code, r²SCAN single point with band energies, 6 runs (10 atoms, 192 k-points): from 11 s (bands at 106 k-points) to 25 s (bands at 616 k-points) on 16 vCPUs (AMD EPYC), summing to 1.8 min.", "BoltzTraP2, band interpolation and Boltzmann transport, 4 runs (10 atoms): from 3 s (8 bands, 48 irreducible k-points) to 7 s (10 bands, 616 irreducible k-points) on 4 vCPUs (AMD EPYC), summing to 18 s.", "Together these used 31 vCPU-minutes."]}}